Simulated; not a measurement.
{"formula": "MgPd4Sb2", "space_group": "P4/mmm", "property": "electric field gradients and quadrupole couplings", "method": {"name": "r²SCAN", "program": "our DFT code", "known_error": "In our tests on 74 crystals, 83 quadrupole couplings of various elements lay typically 10% from the measured ones, and within 25% four times in five, though small ones can be far off."}, "notes": ["The gradients are for atoms at rest. Vzz is the tensor's principal value of largest size. A coupling is the size of eQVzz/h, for the isotope's tabulated quadrupole moment Q (Stone, IAEA, INDC(NDS)-0833, 2021). A site's number counts its element's sites in the structure's order.", "Spin–orbit coupling is left out, which can move the gradients at and beside Sb. In our tests it moved some heavy elements' by next to nothing, and Bi's in Bi₂Se₃ by over half.", "The gradient at Pd is what is left of large parts that cancel. In our repeats of gradients over 0.3 × 10²¹ V/m² that passed our other checks, our DFT code's and VASP's sizes differed by over a quarter at 3 of 36 sites of Pd and 12 of 55 of Pt."], "caution": "Some of these results are doubtful; see the notes after them.", "values": {"sites": {"Mg": {"Vzz_1e21_V_per_m2": -0.11, "asymmetry": 0.0, "isotope": "25Mg", "quadrupole_coupling_size_MHz": 0.511, "highest_NQR_line_MHz": 0.153}, "Pd": {"Vzz_1e21_V_per_m2": -0.42, "asymmetry": 0.46, "isotope": "105Pd", "quadrupole_coupling_size_MHz": 6.63, "highest_NQR_line_MHz": 1.91}, "Sb1": {"Vzz_1e21_V_per_m2": 6.5, "asymmetry": 0.0, "Vzz_axis": "along c", "isotope": "121Sb", "quadrupole_coupling_size_MHz": 85.3, "highest_NQR_line_MHz": 25.6}, "Sb2": {"Vzz_1e21_V_per_m2": -6.28, "asymmetry": 0.0, "Vzz_axis": "along c", "isotope": "121Sb", "quadrupole_coupling_size_MHz": 82.4, "highest_NQR_line_MHz": 24.7}}}, "structure": {"cell": {"a": 4.476, "c": 6.354}, "sites": [["Mg", "1a", 0, 0, 0], ["Pd", "4i", 0, 0.5, 0.2525], ["Sb", "1b", 0, 0, 0.5], ["Sb", "1c", 0.5, 0.5, 0]], "relaxed_in": "r²SCAN", "starting_structure": "a calculated one from the Alexandria database"}, "ground_state": {"method": "r²SCAN", "program": "our DFT code", "energy_above_hull_meV_per_atom": 81, "magnetic_order": "none"}, "notes_on_the_results": {"notes": ["By Löwdin's projections, Sb1's p orbital along the axis of Vzz holds 1.22 electrons, and the two across it 1.21 each on average; Sb2's p orbital along the axis of Vzz holds 1.23 electrons, and the two across it 1.22 each on average. These counts move charge from anions to cations, so they compare only between sites with like neighbours, and to about 0.03 electron. In our tests an imbalance of under 0.2 electron followed the gradient poorly.", "At Mg and Pd, a coarser mesh of k-points may change the gradient by up to a quarter, or by 0.04 × 10²¹ V/m² where it is small."]}, "run_times": {"this_property": ["Our DFT code, r²SCAN single point with electric field gradients (7 atoms, 2,916 k-points): 12 s on 16 vCPUs (AMD EPYC).", "Our DFT code, r²SCAN single point with electric field gradients (7 atoms, 1,372 k-points): 28 s on 4 vCPUs (Intel Xeon).", "Our DFT code, r²SCAN single point (7 atoms, 720 k-points): 17 s on 4 vCPUs (AMD EPYC).", "Together these used 6.2 vCPU-minutes."]}}